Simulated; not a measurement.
{"property": "capture of carriers at a defect's level", "host": "4H-SiC", "formula": "SiC", "space_group": "P6_3mc", "defect": "a vacancy of Si next to an interstitial O", "symbol": "v_Si–O_i", "level": "(-1/-2)", "lies_on": "the quasi-cubic site of Si", "series": ["Capture at the levels of v_Si–O_i in 4H-SiC", "Capture at the (-1/-2) level of v_Si in 4H-SiC, alone and with a neighbouring defect", "Capture at the (-1/-2) level of O_i in 4H-SiC, alone and with a neighbouring defect"], "method": "Every value is calculated by DFT, and not measured, in our plane-wave PAW DFT code. Each is under its method's name: the screened hybrid HSE06; DD-r²SCAN, which is r²SCAN with a share of 1/ε∞ = 0.151 of unscreened exact exchange; the middle-range hybrid HISS; or plain r²SCAN, whose gap is too narrow. The cell has 160 sites, on r²SCAN's lattice, with a shifted 2×2×2 k-mesh and smooth cutoffs centred on 510 eV (HSE06 and HISS) and 540 eV (DD-r²SCAN and r²SCAN). Each charge's start came from a search of many sites, shapes and spins in r²SCAN and HSE06, on an earlier build. HSE06 relaxed those starts. To find two states that a downhill path joins, one charge's structure is then given the other charge and relaxed. Each method relaxed both states at those spins, and followed each along the line through the minima, with closed shells kept unpolarised. Lower electronic states were searched for at both minima's structures, and not at the other points. The points take a looser SCF tolerance than the default, which moved a test's energy by under 0.2 meV. Where the carrier leaves its orbital on the defect, the difference of the two curves is extended as a straight line. Levels have Kumagai and Oba's correction (Phys. Rev. B 89, 195205), and count from that method's own band edges. The ions beyond the cell are added, as a second vibration that a point charge displaces, to the relaxation energies, Huang–Rhys factors, light, barriers and cross-sections. Cross-sections follow Alkauskas, Yan and Van de Walle (Phys. Rev. B 90, 075202), on each method's anharmonic curves. All take HSE06's electron–phonon coupling with the bands within 26 meV of the edge, uncorrected for the cell's charge, and a point charge's Sommerfeld factor at HSE06's harmonic mean mass. That analysis is by our own code. There is no spin–orbit coupling, dispersion term, vibrational entropy or narrowing of the gap by vibrations.", "lab_check": {"result": "This kind missed most of the marks that were set before it was compared with measurements. Only its levels passed. The figures are HSE06's, mostly for Si, Ge and GaN, and no gate oxide or silicon nitride was checked.", "levels": "Passed in HSE06 and DD-r²SCAN, and missed in the other two. 55 of 57 were found, and missed by 0.13 eV on average (10% of the gap), and by up to 0.67. DD-r²SCAN's missed by 0.13, HISS's by 0.18 and r²SCAN's by 0.28. Differences within a host missed by 0.14 eV, which is 90% of their mean size, though those over 0.2 eV had the right sign in 93% of pairs. The only three in oxides (Ga₂O₃ and ZnO) were all about 0.4 eV too shallow (34 to 71% of their depth). HSE06's gaps of GaN and AlN are 8% too narrow, and the other hybrids' 5 to 16% too wide. Oxides' gaps may be further off.", "relaxation_energies": "Missed. 20 were too large by 0.17 eV on average (53% of the measured mean), as an offset and not a factor, and the other hybrids' were larger still. In GaN about 0.07 eV of that comes from how the measured ones are defined. Changes within a host were good to 28%, and those over 0.1 eV had the right sign in 96% of pairs. Ten phonon energies were 37% too low, largely as they leave out the ions beyond the cell.", "light": "Missed. All 16 energies were too low, by 0.45 eV on average (17%; DD-r²SCAN's missed by 12% and HISS's by 11%) and by up to 1.3 in ZnO, though changes over 0.2 eV within a host all had the right sign. Ten widths in GaN were within 11% on average, but their order was unreliable.", "cross_sections": "Missed badly. 30 of 44 got a value. The 16 that release under three times their relaxation energy were off by a median factor of 10, and by up to 10⁵. The other 14 were off by a median factor of about 6,000, and by up to 10¹⁰ or more, nearly all too low, as were all 7 at attractive centres.", "barriers": "Missed. The cross-sections' own had a value for only 11, which missed by 0.02 eV on average, or as much as their size. Of the 16 classical barriers on the curves, 8 were under 0.1 eV, and the rest were 0.12 to 2.3 eV. So a high barrier or a small cross-section here doesn't show that the real capture is slow."}, "known_error": "A random sample, of 69 levels of 25 defects, was repeated in HSE06 in a cell about twice as large, at one k-point. In gaps over 2 eV the levels moved by 0.3% of the gap on average, the relaxation energies by 1.5% of their mean and the barriers by 5% of theirs. In narrower gaps those were 1.3%, 7% and 27%, the last mostly in a few cases. Cross-sections typically moved under twofold, but at worst by over 10⁵ (in Ge). By the later, fuller set of those repeats, about one in nine distances between the minima, and one in seven Huang–Rhys factors, moved by 10% or more. Searching 26 crossings in all coordinates changed their barriers by about 20% of their mean, and lowered 5 by over 0.1 eV. In a small cell, VASP's HSE06 repeated 172 sums of the two relaxation energies to 0.3% of their mean in the wider gaps, and to 0.5% in the narrower. In one more it ended in another electronic state, and was 55% higher. A barrier that rests on an extended curve is rough. Searching 61 defects again, with three times the random moves, found a lower state at 7 of their 183 stable charges (4%).", "definitions": "Q is the mass-weighted distance along the straight line from the higher charge's minimum (x = 0) to the lower's (x = 1). A charge's relaxation energy is its energy at the other's structure above its own minimum. Its phonon energy is from the cell's curvature along Q about that minimum, and its Huang–Rhys factor counts the phonons in its relaxation. A barrier on the curves is the least classical energy at which the two states meet, with the carrier at its band's edge. Tunnelling or a crossing off the line can make a real activation energy far lower, and a repulsive centre's field adds to it. Marcus's is (released − λ)²/4λ, for the mean relaxation energy λ, where the two are within twofold. A capture is inverted if it releases more than the final charge's relaxation energy. Light's energies are vertical ones, between the level and that band's edge. They're given where they lie in the gap and both charges keep the carrier on the defect, and don't show that it glows. A width is at half height, for a Gaussian. It takes one vibration along the line for all those in the cell, and so is narrower than they would give wherever soft and stiff ones both take part. A cross-section is for direct capture by many phonons alone, into one final structure, and is the coefficient over √(3kT/m), with the density-of-states mass. It leaves out capture through excited or hydrogen-like states, other vibrations, Auger capture and light, so a real one can be far larger. The carrier is taken to be in its band, though many oxides trap holes by themselves. A host's atom between the sites, with an empty site beside it, has sometimes just swung aside by about 1 Å, with its bonds whole. A small v is a vacancy.", "notes_with_values_in_HSE06_unless_they_name_another_method": ["Some of these results are doubtful; see the notes after them."], "band_gap_eV": {"HSE06": 3.14, "DD-r²SCAN": 3.5, "HISS": 3.68, "r²SCAN": 2.61}, "level_above_valence_band_eV": {"HSE06": 2.59, "DD-r²SCAN": 2.79, "HISS": 3.0, "r²SCAN": 2.26}, "distance_between_the_minima_u½Å": {"HSE06": 0.78, "DD-r²SCAN": 0.78, "HISS": 0.85, "r²SCAN": 0.74}, "longest_move_of_an_atom_Å": {"HSE06": 0.07, "DD-r²SCAN": 0.07, "HISS": 0.08, "r²SCAN": 0.09}, "part_of_each_relaxation_energy_from_ions_beyond_the_cell_eV": 0.09, "states": [{"charge": -1, "net_spin_μB": 1, "structure_in_HSE06": "One O lies 0.60 Å from a 4-fold site of Si, with 2 C at 1.51 Å.", "relaxation_energy_eV": {"HSE06": 0.4, "DD-r²SCAN": 0.42, "HISS": 0.51, "r²SCAN": 0.33}, "phonon_energy_meV": {"HSE06": 66, "DD-r²SCAN": 68, "HISS": 70, "r²SCAN": 61}, "Huang_Rhys_factor": {"HSE06": 5.4, "DD-r²SCAN": 5.6, "HISS": 6.7, "r²SCAN": 4.7}}, {"charge": -2, "net_spin_μB": 0, "structure_in_HSE06": "One O lies 0.63 Å from a 4-fold site of Si, with 2 C at 1.50 Å.", "relaxation_energy_eV": {"HSE06": 0.39, "DD-r²SCAN": 0.41, "HISS": 0.48, "r²SCAN": 0.32}, "phonon_energy_meV": {"HSE06": 67, "DD-r²SCAN": 68, "HISS": 69, "r²SCAN": 61}, "Huang_Rhys_factor": {"HSE06": 5.3, "DD-r²SCAN": 5.4, "HISS": 6.4, "r²SCAN": 4.6}}], "electron_capture": {"reaction": "v_Si–O_i(-1) + e⁻ → v_Si–O_i(-2)", "centre": "repulsive", "energy_released_eV": {"HSE06": 0.55, "DD-r²SCAN": 0.71, "HISS": 0.68, "r²SCAN": 0.35}, "barrier_on_the_curves_eV": {"HSE06": 0.02, "DD-r²SCAN": 0.07, "HISS": 0.02, "r²SCAN": 0.0}, "Marcus's_barrier_eV": {"HSE06": 0.02, "DD-r²SCAN": 0.05, "HISS": 0.02, "r²SCAN": 0.0}, "emitted_light_eV": {"HSE06": 0.16, "DD-r²SCAN": 0.3, "HISS": 0.2}, "absorbed_light_that_frees_the_carrier_eV": {"HSE06": 0.95, "DD-r²SCAN": 1.13, "HISS": 1.19, "r²SCAN": 0.68}, "direct_multiphonon_cross_section_at_300_K_cm²": {"HSE06": 4.2e-17, "DD-r²SCAN": 2.1e-17, "HISS": 4.1e-17, "r²SCAN": 5.2e-17}, "its_range_among_the_hybrids_in_decades": 0.3, "in_HSE06": {"coupling_eV_per_u½Å": 0.058, "coupling_taken_at": "v_Si–O_i(-2)", "Sommerfeld_factor_at_300_K": 0.014, "coefficient_at_300_K_cm³_per_s": 8.2e-10, "cross_section_cm²": {"150 K": 1.2e-17, "450 K": 7.3e-17}, "its_activation_energy_near_300_K_eV": 0.04}}, "hole_capture": {"reaction": "v_Si–O_i(-2) + h⁺ → v_Si–O_i(-1)", "centre": "attractive", "energy_released_eV": {"HSE06": 2.59, "DD-r²SCAN": 2.79, "HISS": 3.0, "r²SCAN": 2.26}, "barrier_rests_on_an_extended_curve_in": "HSE06, DD-r²SCAN, HISS and r²SCAN", "barrier_on_the_curves_eV": {"HSE06": "over 2.5", "DD-r²SCAN": "over 2.5", "HISS": "over 2.5", "r²SCAN": "over 2.5"}, "Marcus's_barrier_eV": {"HSE06": "over 2.5", "DD-r²SCAN": "over 2.5", "HISS": "over 2.5", "r²SCAN": "over 2.5"}, "emitted_light_eV": {"HSE06": 2.19, "DD-r²SCAN": 2.37, "HISS": 2.49, "r²SCAN": 1.93}, "its_width_at_0_K_eV": {"HSE06": 0.4, "DD-r²SCAN": 0.42, "HISS": 0.47, "r²SCAN": 0.37}, "absorbed_light_that_frees_the_carrier_eV": {"HSE06": 2.98, "DD-r²SCAN": 3.2, "HISS": 3.48, "r²SCAN": 2.58}, "doubts_on_the_cross_section": "In HSE06 the capture releases over three times its relaxation energy, where one vibration gives far too little, and other routes usually take over. An attractive centre often captures much faster through its hydrogen-like states.", "direct_multiphonon_cross_section_at_300_K_cm²": {"HSE06": "under 1e-24", "DD-r²SCAN": "under 1e-24", "HISS": "under 1e-24", "r²SCAN": "under 1e-24"}, "in_HSE06": {"coupling_eV_per_u½Å": 0.0048, "coupling_taken_at": "v_Si–O_i(-1)", "Sommerfeld_factor_at_300_K": 27.0}}, "agreement_between_methods": {"the_level_lies": {"in the gap's upper half": "HSE06, DD-r²SCAN, HISS and r²SCAN"}, "the_lower_barrier_on_the_curves_is": {"the electron's": "HSE06, DD-r²SCAN, HISS and r²SCAN"}, "the_electron's_capture_is": {"inverted": "HSE06, DD-r²SCAN, HISS and r²SCAN"}, "the_hole's_capture_is": {"inverted": "HSE06, DD-r²SCAN, HISS and r²SCAN"}, "range_of_λ_among_the_hybrids_as_percent_of_its_mean": 22}, "atoms_in_HSE06": {"orbital_that_takes_the_carrier": "By Löwdin's projections at x = 0.5 and one k-point, which can make like atoms differ, it has 55% on C3 (mostly p) and 8% on C4 (mostly p), and 6% on the half of the atoms that is furthest from the defect.", "bonds_and_near_distances_that_change_most_Å_from_-1_to_-2": ["Si3–C3 1.824 → 1.768", "Si2–C3 1.824 → 1.768", "Si1–C3 1.832 → 1.780", "Si4–C7 1.899 → 1.947", "C5–Si5 1.872 → 1.851", "Si6–C6 1.872 → 1.851"], "columns": "atom | place at x = 0, in Å from the defect's middle | move to x = 1, in Å | moments at x = 0 and 1, in μB | Bader charges likewise", "nearest_atoms": ["O1 | 0.00 0.00 0.00 | -0.01 -0.01 -0.06 | 0.07 0.00 | -0.94 -0.95", "C1 | -1.00 0.99 -0.55 | -0.01 0.00 -0.03 | 0.01 0.00 | -1.64 -1.65", "C2 | 0.36 -1.36 -0.55 | -0.01 0.00 -0.03 | 0.01 0.00 | -1.64 -1.65", "C3 | 0.53 0.30 2.29 | 0.01 0.00 0.05 | 0.52 0.00 | -2.27 -2.74", "C4 | 2.24 1.29 -0.59 | 0.02 0.01 -0.02 | 0.05 0.00 | -2.71 -2.75", "Si1 | -1.03 -0.59 2.64 | 0.04 0.03 0.01 | 0.04 0.00 | 2.88 2.88", "Si2 | 0.54 2.09 2.65 | 0.00 -0.05 0.01 | 0.05 0.00 | 2.88 2.88", "Si3 | 2.08 -0.58 2.65 | -0.04 0.02 0.01 | 0.05 0.00 | 2.88 2.88", "C5 | 0.52 2.10 4.55 | 0.00 0.03 0.02 | 0.03 0.00 | -2.85 -2.88", "C6 | 2.08 -0.60 4.55 | 0.03 -0.02 0.02 | 0.03 0.00 | -2.85 -2.88", "Si4 | 0.52 0.30 5.13 | 0.00 0.00 -0.07 | 0.02 0.00 | 2.85 2.83", "Si5 | -1.02 2.96 5.15 | 0.01 0.00 0.01 | 0.01 0.00 | 2.87 2.87", "Si6 | 2.06 -2.37 5.15 | 0.01 0.00 0.01 | 0.01 0.00 | 2.87 2.87", "C7 | 0.52 0.30 7.03 | 0.00 0.00 -0.02 | 0.00 0.00 | -2.86 -2.84"]}, "curves_in_HSE06": {"columns": "x | Q in u½Å | the cell's energy in eV above its own minimum, of v_Si–O_i(-1) | of v_Si–O_i(-2). Brackets mark a point that the curve leaves out, as one charge's electrons are changing their state there or before it, and a dash one that wasn't obtained.", "points": ["-2.91 | -2.27 | 2.582 | (3.897)", "-2.11 | -1.65 | 1.391 | 2.603", "-1.37 | -1.07 | 0.596 | 1.586", "-0.66 | -0.52 | 0.140 | 0.813", "0.00 | 0.00 | 0.000 | 0.306", "0.25 | 0.19 | 0.020 | 0.174", "0.50 | 0.39 | 0.080 | 0.079", "0.75 | 0.58 | 0.178 | 0.020", "1.00 | 0.78 | 0.311 | 0.000", "1.67 | 1.30 | (0.760) | 0.147", "2.34 | 1.82 | (1.353) | 0.611", "3.00 | 2.34 | – | 1.411", "3.69 | 2.87 | – | 2.612"]}, "host_crystal": {"primitive_cell_Å": ["3.0779 0.0000 0.0000", "-1.5390 2.6655 0.0000", "0.0000 0.0000 10.0772"], "supercell_matrix": [[0, 4, 0], [2, -1, -1], [-5, -2, 0]], "nearest_image_Å": 12.3, "means_over_directions_in_r²SCAN": {"optical_permittivity": 6.64, "static_permittivity": 10.0, "mean_longitudinal_optical_phonon_meV": 121}, "masses_of_one_band_and_valley_in_HSE06": {"electron": {"density_of_states": 0.35, "harmonic_mean": 0.34}, "hole": {"density_of_states": 1.6, "harmonic_mean": 0.68}}}, "notes_on_the_results": {"notes_with_values_in_HSE06_unless_they_name_another_method": ["This v_Si–O_i(-1) lies 0.05 eV above the lowest that was found at that charge, which lies on the hexagonal site of Si. The level between the two charges' lowest states, which needs a change of site, is at 2.64 eV from the valence band's edge.", "The search for starts, in HSE06 or r²SCAN, met a state well under its own lowest v_Si–O_i(-2), at this charge or another, in which the host had rearranged further or another defect had formed. That state wasn't taken as a start.", "When the lowest v_Si–O_i(-1) was given an electron, it relaxed to a state 0.11 eV above the lowest v_Si–O_i(-2), which lies on the quasi-cubic site of Si."]}, "run_times": ["HSE06 relaxation and search for lower electronic states in our DFT code, 4 runs (160 atoms): 25 to 32 s each on one H100.", "HSE06 in our DFT code: both charges' relaxations, the points of both curves, and the searches for lower electronic states (160 atoms): 199 s on one H100.", "HSE06 relaxation of the perfect supercell, and band edges in the primitive cell, in our DFT code (160 atoms): 17 s on one H200.", "HSE06 electron–phonon couplings with the band edges in our DFT code (160 atoms): 159 s on one H100.", "DD-r²SCAN in our DFT code: both charges' relaxations, the points of both curves, and the searches for lower electronic states (160 atoms): 261 s on one H100.", "DD-r²SCAN relaxation of the perfect supercell, and band edges in the primitive cell, in our DFT code (160 atoms): 22 s on one H200.", "HISS in our DFT code: both charges' relaxations, the points of both curves, and the searches for lower electronic states (160 atoms): 274 s on one H100.", "HISS relaxation of the perfect supercell, and band edges in the primitive cell, in our DFT code (160 atoms): 24 s on one H200.", "r²SCAN in our DFT code: both charges' relaxations, the points of both curves, and the searches for lower electronic states (160 atoms): 1,335 s on 32 vCPUs (AMD EPYC 9755).", "r²SCAN relaxation of the perfect supercell, and band edges in the primitive cell, in our DFT code (160 atoms): 27 s on 32 vCPUs (AMD EPYC)."]}